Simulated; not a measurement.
{"formula": "GaAlS3", "space_group": "C2/m", "property": "spin–orbit splittings at the band edges", "method": {"name": "r²SCAN with spin–orbit coupling", "program": "dft", "known_error": "In our tests on 11 semiconductors with no atom heavier than tellurium, r²SCAN's split-off energies were typically 5% under the measured ones (in Carrier and Wei, arXiv:cond-mat/0403409), while its gaps are usually too narrow, and its spin splittings have had only one test against measurement (Sakano et al., arXiv:1205.3005)."}, "notes": ["The bands, and so the gap, were made self-consistent with spin–orbit coupling, with no atom moved.", "The crystal has an inversion, which with time reversal keeps every level twofold, so no band's spins are split.", "Coordinates of k are in the reciprocal axes of the conventional cell.", "The remaining notes are on the crystal's structure and ground state.", "The gap in r²SCAN+rVV10 is typically 20 to 30% too narrow, by our tests."], "caution": "The crystal's structure or ground state is in some doubt; see the notes after the results.", "values": {"r²SCAN_gap_without_the_coupling_eV": 2.29, "r²SCAN_gap_with_the_coupling_eV": 2.29, "valence_top_at": "near k = (0, 0.42, 0)", "conduction_bottom_at": "near k = (0.03, 0.49, 0.04)", "valence_spin_splitting_meV": 0, "valence_spin_splitting_coefficient_α_eV_Å": 0, "conduction_spin_splitting_meV": 0, "conduction_spin_splitting_coefficient_α_eV_Å": 0}, "structure": {"cell": {"a": 12.299, "b": 3.488, "c": 9.923, "beta": 94.46}, "sites": [["Ga", "4i", 0.0728, 0, 0.3026], ["Al", "4i", 0.3412, 0, 0.0976], ["S", "4i", 0.1119, 0, 0.7542], ["S", "4i", 0.1509, 0, 0.0766], ["S", "4i", 0.361, 0, 0.5878]], "relaxed_in": "r²SCAN+rVV10", "starting_structure": "a calculated one from the Alexandria database"}, "ground_state": {"method": "r²SCAN+rVV10", "program": "dft", "energy_above_hull_meV_per_atom": 116, "magnetic_order": "none"}, "notes_on_the_results": {"notes": ["Without the coupling, neither edge is a threefold level that lies clear of the other bands, so no split-off energy is given.", "The remaining notes are on the crystal's structure and ground state.", "The crystal lies 116 meV per atom above another structure of this formula, one built by analogy with a form of GaCrSe₃, in space group Pnma."]}, "run_times": {"this_property": ["r²SCAN single point, 2 runs (10 atoms): 6 s (60 k-points) and 20 s (180 k-points) on 4 vCPUs.", "r²SCAN single point with band energies (10 atoms, 60 k-points, bands at 107 k-points): 8 s on 16 vCPUs (AMD EPYC).", "r²SCAN single point with band energies, 2 runs (10 atoms, 60 k-points): 13 s (bands at 15 k-points) and 15 s (bands at 31 k-points) on 4 vCPUs (Intel Xeon).", "r²SCAN+SOC single point with band energies (10 atoms, 60 k-points, with a search for the band edges over many further k-points): 14 s on 16 vCPUs (Intel Xeon).", "Together these used 9.5 vCPU-minutes."]}}